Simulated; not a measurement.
{"title": "The residual resistivity of amorphous Ru54Si36N10", "composition, at.%": {"Ru": 54.3, "Si": 35.7, "N": 10.0}, "series": ["The residual resistivity of amorphous Ru–Si–N with Ru:Si about 3:2", "The residual resistivity of amorphous Ru–Si–N with about 10 at.% N"], "method": "The Kubo–Greenwood formula, summed by our own script on the levels and velocities of plane-wave PAW DFT in VASP 6.6.1, in r²SCAN, PBEsol and LDA, all on structures that PBEsol relaxed at 520 eV on 2×2×2 k-points. Each method has one self-consistent run on each cell, on 8 other inequivalent k-points, at 400 eV, with a Gaussian smearing of 0.1 eV and the PBE PAW datasets N, Si and Ru. The runs have no spin, and no moments were tried. A periodic cell conducts perfectly by itself, so each one's conductivity, as a mean over directions, was summed with an added scattering rate η of 0.1 to 0.5 eV (a Lorentzian's half width), and fitted to 1/(ρ + aη) + cη. The result is the cells' mean ρ, and the extrapolation is our own. The atoms are at rest, so it leaves out phonons, as well as grain boundaries, surfaces, spin–orbit coupling and localisation beyond the cell.", "structures found by": "Three glasses of 140 atoms in a cube were quenched on the learned potential PET-MAD-XS, which has no spin, with every mass set to 40 u. Each random packing was held at 4200 K for 4 ps, cooled to 1260 K at a fixed volume, in 20 ps, and then further at zero pressure. The learned potential PET-MAD relaxed its atoms, and PBEsol then relaxed those and its volume. That is a far faster quench than any real one, and a deposited film may be less dense, differently ordered, partly crystalline or of several phases.", "our tests": "We haven't tested the size of the glass's cell, or the speed of its quench.", "lab check": "This method missed its lab check on glasses. r²SCAN (or PBEsol, for one with moments) was off by a factor of 1.5 on average, where our limit for passing is 1.35, against the measured resistivities of 14 amorphous alloys of transition metals with Si, Al or N. It was too low for 12 of them, and sevenfold too low for the richest in Si. It also put two of Ti with Si in the wrong order, among three pairs that differ only in composition. All were of two elements, only one had N, and none had Cu, Ru, Rh, Ir, B, C, O or two transition metals.", "doubts": ["Some of these results are doubtful; see the notes after them."], "results": {"r²SCAN": {"the residual resistivity, in µΩ·cm": 253, "the same from each cell alone, µΩ·cm": [273, 237, 249], "the same from η of 0.2 to 0.6 eV, µΩ·cm": 248, "states at the Fermi level, per eV and atom": 0.55}, "PBEsol": {"the residual resistivity, in µΩ·cm": 237, "the same from each cell alone, µΩ·cm": [253, 222, 235], "the same from η of 0.2 to 0.6 eV, µΩ·cm": 232, "states at the Fermi level, per eV and atom": 0.61}, "LDA": {"the residual resistivity, in µΩ·cm": 234, "the same from each cell alone, µΩ·cm": [250, 220, 233], "the same from η of 0.2 to 0.6 eV, µΩ·cm": 230, "states at the Fermi level, per eV and atom": 0.61}}, "the methods' range, as % of their mean": 8, "each element's rough share of the states at the Fermi level within the atoms' spheres, in r²SCAN, %": {"Ru": 95, "Si": 3, "N": 2}, "the relaxed cells, in PBEsol": {"density, g/cm³": 8.51, "shortest and typical distance from an atom of the first element to the nearest of the second, Å": {"N–N": [2.51, 3.03], "N–Si": [1.72, 1.99], "N–Ru": [1.88, 1.95], "Si–Si": [2.35, 2.66], "Si–Ru": [2.26, 2.35], "Ru–Ru": [2.49, 2.7]}}, "the first cell": {"vectors, Å": [[12.189, 0.0, 0.0], [0.0, 12.189, 0.0], [0.0, 0.0, 12.189]], "atoms, Å": [["N", 4.7, 0.61, 11.24], ["N", 0.7, 10.71, 5.78], ["N", 11.61, 8.62, 8.39], ["N", 10.17, 11.28, 10.4], ["N", 7.47, 2.85, 11.53], ["N", 6.93, 11.64, 10.33], ["N", 8.84, 6.64, 3.69], ["N", 12.0, 5.2, 6.87], ["N", 3.07, 8.94, 1.03], ["N", 9.52, 9.94, 4.39], ["N", 7.17, 4.01, 5.45], ["N", 10.19, 11.63, 7.72], ["N", 5.54, 1.94, 1.49], ["N", 0.41, 0.01, 1.55], ["Si", 0.36, 3.26, 4.02], ["Si", 6.02, 7.93, 4.11], ["Si", 10.81, 7.14, 11.46], ["Si", 8.25, 11.4, 11.77], ["Si", 0.13, 9.41, 2.71], ["Si", 5.76, 9.58, 8.4], ["Si", 10.66, 7.56, 5.74], ["Si", 1.03, 6.85, 8.67], ["Si", 2.6, 8.39, 7.0], ["Si", 1.76, 1.82, 11.02], ["Si", 4.49, 0.91, 4.64], ["Si", 10.42, 6.09, 2.92], ["Si", 4.03, 12.13, 7.54], ["Si", 1.46, 11.46, 3.93], ["Si", 5.48, 7.52, 1.55], ["Si", 0.1, 9.32, 0.05], ["Si", 7.19, 2.15, 8.34], ["Si", 6.48, 2.49, 4.76], ["Si", 7.81, 3.52, 2.38], ["Si", 4.87, 5.39, 3.73], ["Si", 0.26, 1.17, 5.68], ["Si", 8.57, 8.54, 7.54], ["Si", 3.28, 2.74, 5.87], ["Si", 10.12, 0.91, 10.44], ["Si", 1.39, 6.2, 12.06], ["Si", 2.97, 8.02, 9.83], ["Si", 10.75, 5.37, 8.16], ["Si", 8.51, 5.51, 1.0], ["Si", 9.14, 4.45, 4.9], ["Si", 8.23, 4.97, 8.72], ["Si", 9.98, 0.23, 4.54], ["Si", 3.14, 5.64, 7.37], ["Si", 1.18, 3.67, 9.04], ["Si", 5.04, 6.25, 10.13], ["Si", 5.4, 11.13, 11.16], ["Si", 2.2, 6.84, 3.86], ["Si", 7.49, 10.72, 6.91], ["Si", 6.17, 6.13, 6.92], ["Si", 3.8, 0.17, 1.66], ["Si", 8.34, 7.91, 10.99], ["Si", 2.45, 3.44, 2.34], ["Si", 4.36, 3.53, 10.15], ["Si", 12.08, 3.17, 1.43], ["Si", 9.73, 1.25, 1.63], ["Si", 9.05, 9.43, 1.78], ["Si", 11.67, 3.31, 11.18], ["Si", 6.75, 4.35, 10.89], ["Si", 1.7, 11.85, 9.24], ["Si", 11.21, 2.68, 7.59], ["Si", 4.25, 9.32, 5.29], ["Ru", 0.18, 8.93, 6.53], ["Ru", 4.1, 2.16, 0.15], ["Ru", 7.35, 1.63, 0.9], ["Ru", 5.14, 4.3, 5.85], ["Ru", 10.36, 10.07, 8.87], ["Ru", 2.89, 11.98, 11.51], ["Ru", 7.17, 7.06, 9.0], ["Ru", 5.9, 0.38, 2.75], ["Ru", 11.81, 1.15, 3.0], ["Ru", 1.8, 3.9, 0.03], ["Ru", 7.78, 7.49, 2.32], ["Ru", 4.59, 4.82, 12.04], ["Ru", 11.41, 5.14, 4.99], ["Ru", 4.05, 6.9, 5.51], ["Ru", 5.39, 8.72, 10.6], ["Ru", 10.43, 2.36, 5.34], ["Ru", 10.14, 3.57, 2.88], ["Ru", 3.9, 8.35, 3.03], ["Ru", 0.68, 5.2, 2.49], ["Ru", 8.94, 6.28, 6.75], ["Ru", 2.2, 1.56, 4.18], ["Ru", 1.82, 1.37, 1.32], ["Ru", 6.0, 4.19, 8.45], ["Ru", 11.46, 10.61, 4.42], ["Ru", 2.67, 4.56, 4.46], ["Ru", 9.71, 10.28, 6.34], ["Ru", 2.59, 10.68, 6.36], ["Ru", 7.86, 1.28, 10.45], ["Ru", 12.12, 11.1, 10.69], ["Ru", 11.05, 10.92, 1.45], ["Ru", 10.1, 7.49, 9.17], ["Ru", 10.83, 5.18, 0.65], ["Ru", 6.38, 8.47, 6.43], ["Ru", 10.83, 7.97, 1.45], ["Ru", 6.6, 6.67, 11.88], ["Ru", 1.53, 7.84, 1.56], ["Ru", 3.36, 5.66, 1.94], ["Ru", 1.23, 6.42, 6.25], ["Ru", 7.08, 9.44, 0.32], ["Ru", 9.96, 9.58, 11.48], ["Ru", 8.2, 11.58, 1.9], ["Ru", 8.53, 3.5, 6.98], ["Ru", 7.74, 0.88, 6.15], ["Ru", 1.96, 1.22, 7.34], ["Ru", 0.01, 1.51, 9.47], ["Ru", 1.82, 10.75, 1.56], ["Ru", 3.78, 10.53, 9.31], ["Ru", 3.32, 3.45, 8.07], ["Ru", 3.79, 1.24, 9.59], ["Ru", 4.72, 3.0, 2.93], ["Ru", 2.73, 5.56, 9.94], ["Ru", 7.22, 5.83, 4.56], ["Ru", 6.37, 12.03, 8.47], ["Ru", 8.55, 8.3, 4.75], ["Ru", 4.52, 7.49, 8.19], ["Ru", 0.91, 3.59, 6.5], ["Ru", 9.37, 3.0, 12.11], ["Ru", 5.29, 1.81, 6.87], ["Ru", 6.24, 5.09, 1.85], ["Ru", 3.73, 11.04, 3.65], ["Ru", 8.97, 5.55, 10.85], ["Ru", 6.34, 9.87, 2.81], ["Ru", 2.31, 9.56, 11.44], ["Ru", 10.01, 3.48, 9.42], ["Ru", 12.13, 11.54, 7.38], ["Ru", 12.05, 5.47, 10.26], ["Ru", 9.47, 1.22, 8.02], ["Ru", 8.25, 1.51, 3.57], ["Ru", 4.54, 10.19, 1.04], ["Ru", 7.79, 9.87, 9.7], ["Ru", 5.48, 11.32, 5.85], ["Ru", 3.62, 7.33, 12.08], ["Ru", 7.93, 11.09, 4.41], ["Ru", 11.6, 1.13, 0.16], ["Ru", 1.2, 9.31, 8.92], ["Ru", 12.16, 7.47, 3.92]]}, "notes_on_the_results": {"doubts": ["Its Si atoms have on average 0.2 N within 2.2 Å. So fast a quench keeps much of the melt's chemical order, and a real film may have more such bonds, and another resistivity."]}, "run_times": ["melting and quenching, on the learned potential PET-MAD-XS, 3 runs (140 atoms): 1,632 to 1,678 s each on 4 vCPUs (AMD EPYC).", "relaxations with the learned potential PET-MAD, and not DFT, 3 runs (140 atoms): 26 to 37 s each on 4 vCPUs (AMD EPYC).", "PBEsol relaxation, in VASP, 8 runs (140 atoms): 418 to 3,590 s each on 32 vCPUs (AMD EPYC, Intel Xeon).", "r²SCAN single point with optical matrix elements, in VASP, 3 runs (140 atoms): 842 to 1,313 s each on 32 vCPUs (AMD EPYC, Intel Xeon).", "PBEsol single point with optical matrix elements, in VASP, 3 runs (140 atoms): 562 to 1,024 s each on 32 vCPUs (AMD EPYC, Intel Xeon).", "LDA single point with optical matrix elements, in VASP, 3 runs (140 atoms): 561 to 1,179 s each on 32 vCPUs (AMD EPYC)."]}